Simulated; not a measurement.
{"series": "ZrO2 with 2 X on cation sites, in a cell of 32 formula units, as a (001) film at +1% strain", "what_changes": "the element X", "about": "These values are gathered from the members' own records, and the series may have further members that aren't given here. A pair of members is compared in the methods that have both. The methods disagree on it if two put it in opposite orders, each by more than any stated margin, and it's otherwise too close to tell if one is within that margin. Signs are counted likewise. A percentage is null where the mean size is within the margin. Agreement between methods doesn't show that they're right.", "quantities": [{"quantity": "the monoclinic (P2₁/c) phase's energy over that of the polar phase in the film's named orientation, in meV per formula unit"}, {"quantity": "the tetragonal (P4₂/nmc) phase's energy over that of the polar phase in the film's named orientation, in meV per formula unit"}, {"quantity": "the best-oriented polar phase's energy over that of the polar phase in the film's named orientation, in meV per formula unit"}, {"quantity": "the polar phase's gap, in eV", "methods_and_checks": ["DFT, from structures that the learned potential PET-MAD proposed. Each semilocal functional has its own relaxations, and any other method is a single point on those of r²SCAN+rVV10. A film is a bulk cell, strained from its own composition's stress-free polar phase. The gap counts a defect's level. The nearest checks against measurements follow. The HSE06 gap, against a film of Hf0.5Zr0.5O2: 6% too high on 1 value (mark 10%). This met our marks."], "agreement": {"margin": 0.03, "all methods": {"on_each_pair's_order": {"agree": 3, "disagree": 0}}}}, {"quantity": "the barrier to uniform reversal by the tetragonal structure, in meV per formula unit"}, {"quantity": "the barrier to uniform reversal across the cation planes, in meV per formula unit"}, {"quantity": "the barrier on the lowest free path found, in meV per formula unit"}, {"quantity": "the polarisation that reverses by the tetragonal structure, in μC/cm²", "methods_and_checks": ["DFT, from structures that the learned potential PET-MAD proposed. Each semilocal functional has its own relaxations, and any other method is a single point on those of r²SCAN+rVV10. A film is a bulk cell, strained from its own composition's stress-free polar phase. The nearest checks against measurements follow, for r²SCAN+rVV10. The polarisation by the tetragonal route, against spontaneous ones inferred from Y-doped HfO2 films: 12% off on 3 values (mark 20%). This met our marks. That polarisation, against √3 times the remanent one of (111) HfO2 films with Ce, Y or Zr: 2.1 times as large on 5 values (mark 20%); the changes are 46% off; 2 of 2 go the right way. This missed our marks. A remanent value counts only the part of a film that is polar and switches."], "agreement": {"margin": 0.3, "all methods": {"on_each_pair's_order": {"agree": 2, "disagree": 1}}}}, {"quantity": "the polarisation that reverses across the cation planes, in μC/cm²", "methods_and_checks": ["DFT, from structures that the learned potential PET-MAD proposed. Each semilocal functional has its own relaxations, and any other method is a single point on those of r²SCAN+rVV10. A film is a bulk cell, strained from its own composition's stress-free polar phase. The nearest checks against measurements follow, for r²SCAN+rVV10. The polarisation by the tetragonal route, against spontaneous ones inferred from Y-doped HfO2 films: 12% off on 3 values (mark 20%). This met our marks. That polarisation, against √3 times the remanent one of (111) HfO2 films with Ce, Y or Zr: 2.1 times as large on 5 values (mark 20%); the changes are 46% off; 2 of 2 go the right way. This missed our marks. A remanent value counts only the part of a film that is polar and switches."], "agreement": {"margin": 0.3, "all methods": {"on_each_pair's_order": {"agree": 2, "disagree": 1}}}}]}